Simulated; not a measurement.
{"formula": "Na3Bi2ScSe6", "space_group": "C2/m", "property": "orbital make-up of the electronic states", "method": {"name": "r²SCAN+rVV10, with Löwdin's projections of the states", "program": "our DFT code", "known_error": "In our tests on 61 crystals, our DFT code and VASP agreed within 0.05 eV on a centre and 1 point on a share nine times in ten, but another choice of orbitals often changes a share by 10 to 60% of itself, and typically moves a centre by 0.1 eV, or by 0.3 for an early metal's d and 0.7 for a metal's p."}, "notes": ["Our DFT code projects the states on free atoms' orbitals, made orthogonal by Löwdin's method, and our own script averages over energy, so counts and shares are approximate.", "A shell's centre is the mean energy of the middle 80% of its filled states, over all its element's atoms, and its marks are the means around their 10% and 90% points. Its count includes its share of the bonds, so a formally empty shell has one too.", "Energies are from the valence-band top, and states are counted down to −17 eV. A shell may have gaps between its marks, so its centre is a mean and needn't be a level. Weight in a distant band can pull a mark far out, and the centre too.", "The shares of the highest filled and the lowest empty state are means over any states that are degenerate with them. Those within 0.3 eV can differ, since a flatter band nearby can outweigh that state.", "The rest of the states lies in shells that aren't named, such as most elements' outer s, or in no orbital, as between the atoms. Most metals' empty p shells aren't projected on, so their neighbours' counts and shares take in part of that weight.", "The d shell of Sc is wide enough to take in part of the neighbours' states, so its weight in the filled states can be too high.", "These states are calculated without spin–orbit coupling, which would split Bi 6p and Se 4p.", "The remaining notes are on the crystal's structure and ground state.", "Without spin–orbit coupling, the gap in r²SCAN+rVV10 of a compound of Pb, Bi or Po can be far wider than the real one, as it is in PbTe and Bi₂Te₃.", "With spin–orbit coupling a gap in r²SCAN+rVV10 is usually too narrow, so it needn't be nearer the real one than the gap without."], "values": {"filled_shells": {"Bi 6s": {"electrons_per_atom": 2.0, "centre_eV": -10.03, "lower_mark_eV": -13.4, "upper_mark_eV": -3.0}, "Bi 6p": {"electrons_per_atom": 2.2, "centre_eV": null, "lower_mark_eV": null, "upper_mark_eV": -2.2}, "Sc 3d": {"electrons_per_atom": 1.6, "centre_eV": null, "lower_mark_eV": null, "upper_mark_eV": -1.0}, "Se 4p": {"electrons_per_atom": 4.9, "centre_eV": -2.04, "lower_mark_eV": -3.9, "upper_mark_eV": -0.8}}, "shares_within_0.3_eV_of_the_valence_band_top_percent": {"Se 4p": 84, "Bi 6s": 12, "Sc 3d": 2, "Bi 6p": 1, "the rest": 2}, "shares_within_0.3_eV_of_the_conduction_band_bottom_percent": {"Bi 6p": 56, "Se 4p": 18, "Sc 3d": 5, "the rest": 20}, "shares_of_the_highest_filled_state_percent": {"Se 4p": 86, "Bi 6s": 13, "the rest": 1}, "shares_of_the_lowest_empty_state_percent": {"Bi 6p": 59, "Se 4p": 17, "Sc 3d": 2, "the rest": 22}}, "structure": {"cell": {"a": 7.114, "b": 12.331, "c": 7.287, "beta": 109.09}, "sites": [["Na", "2a", 0, 0, 0], ["Na", "4g", 0, 0.3252, 0], ["Bi", "4h", 0, 0.1654, 0.5], ["Sc", "2d", 0, 0.5, 0.5], ["Se", "4i", 0.2646, 0, 0.7342], ["Se", "8j", 0.2349, 0.3429, 0.733]], "relaxed_in": "r²SCAN+rVV10", "starting_structure": "a calculated one from the Alexandria database"}, "ground_state": {"method": "r²SCAN+rVV10", "program": "our DFT code", "energy_above_hull_meV_per_atom": 9, "magnetic_order": "none"}, "notes_on_the_results": {"notes": ["Part of Bi 6p lies far down, among the s bands, which pull its lower mark down to −11.0 eV, and can pull its centre too, which comes out at −4.05 eV, so neither is given as a value.", "Part of Sc 3d lies far down, among the s bands, which pull its lower mark down to −8.3 eV, and can pull its centre too, which comes out at −2.24 eV, so neither is given as a value."]}, "run_times": {"this_property": ["Our DFT code, r²SCAN+rVV10 single point with density of states (12 atoms, 100 k-points, 800-point k-mesh for the density of states): 51 s on 16 vCPUs (Intel Xeon)."]}}